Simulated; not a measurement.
{"formula": "Zr3SnO8", "space_group": "P-43m", "property": "core-level shift in X-ray photoemission", "of": {"line": "Zr 3d", "reference": "zirconium, in space group 194"}, "method": {"name": "r²SCAN without spin–orbit coupling, with a core electron taken out of one atom in a supercell of 48 atoms, and the valence electrons relaxed (ΔSCF). Our own script subtracts the reference crystal's result", "program": "VASP 6.6.1, with our DFT code and pydefect 0.10.1 for a charged supercell's images", "known_error": "In our tests on 16 lines of oxides with a gap, 11 shifts were 0.4 to 1.5 eV above the measured ones, by 1.1 on average, and the others, which were Ti's and those of the narrow-gap Bi₂O₂Se, were up to 0.8 below them."}, "notes": ["The hole leaves the supercell charged. The screening part includes a correction of +0.51 eV for its periodic images, with the electrons' permittivity of 5.0 that our DFT code gives in r²SCAN.", "Counted from the valence band's top, as the known error's measurements of such crystals are too, a shift tells as much of that top as of the atom's charge. Counted from the Fermi level, as most spectra are, the line would lie higher by up to that top's real distance from the conduction band. The top is r²SCAN's, whose error differs between kinds of state, so a small shift between two crystals with unlike tops may be the functional's.", "A positive shift is a higher binding energy than the reference's. The initial-state part is from the level's depth in the ground state, and the screening part is positive where the hole is screened less well than in the reference. Satellites, vibrations and surfaces are left out.", "The level's depth is from the crystal's own cell, and the screening part from two runs of the supercell with the same settings, with the hole and without. There the hole's atom is a species of its own, and the others may have softer PAW files.", "The reference was calculated at its measured structure.", "The remaining notes are on the crystal's structure and ground state.", "The gap in r²SCAN is typically 20 to 30% too narrow, by our tests."], "structure": {"cell": {"a": 5.128}, "sites": [["Zr", "3c", 0, 0.5, 0.5], ["Sn", "1a", 0, 0, 0], ["O", "4e", 0.2219, 0.2219, 0.2219], ["O", "4e", 0.711, 0.711, 0.711]], "relaxed_in": "r²SCAN", "starting_structure": "a calculated one from the Alexandria database"}, "values": {"binding_energy_from_the_valence_band_top_eV": 179.66, "binding_energy_shift_eV": 0.86, "initial_state_part_eV": -1.17, "screening_part_eV": 2.03, "counted_from": "the valence band's top", "reference_counted_from": "the Fermi level"}, "ground_state": {"method": "r²SCAN", "program": "our DFT code", "energy_above_hull_meV_per_atom": 48, "magnetic_order": "none"}, "run_times": {"this_property": ["Our DFT code, r²SCAN DFPT permittivity and Born charges with their ground state (12 atoms, 5×5×5 k-mesh, further k-points of its own for the field's response): 9 s on 4 vCPUs (AMD EPYC 9R45).", "pydefect, image-charge correction: 2 s on 4 vCPUs (Intel Xeon).", "Its runs, timed or not, include those on its reference."]}}